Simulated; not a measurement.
{"formula": "Ba3(BO3)As", "space_group": "P6_3/mmc", "property": "point defect", "of": {"defect": "As vacancy"}, "method": {"name": "r²SCAN supercell at one k-point, searched from several starting structures in PBEsol, corrected for its size, and set against HSE06's band edges", "program": "VASP 6.6.1, with our DFT code for the band edges and the permittivity, and pydefect 0.10.1 for the correction", "known_error": "Seven anion vacancies' levels were 0.6 eV from measured ones on average; formation energies were 0.5 eV off for Schottky and Frenkel pairs, nearly all in halides, and a like calculation of neutral oxygen vacancies was 0.8 eV off."}, "notes": ["Charges from +3 to +1 were calculated, in a supercell of 48 atoms whose images lie 9.6 Å apart. There, at one mean-value k-point, away from Γ, VASP relaxed five defect structures with PBEsol, and then, with r²SCAN, the best at each charge that the defect held. A relaxation stops, often at its first step in the second functional, once it is predicted to gain under 4 meV more in the first or 8 meV in the second, and that gain is counted. One that runs out of steps may have up to 50 meV left. The size correction (after Kumagai and Oba) uses a static permittivity of 13.6 to 15.2 by axis.", "The remaining notes are on the crystal's structure and ground state.", "The gap in r²SCAN is typically 20 to 30% too narrow, by our tests."], "caution": "Some of these results are doubtful; see the notes after them.", "structure": {"cell": {"a": 5.534, "c": 13.914}, "sites": [["Ba", "2b", 0, 0, 0.25], ["Ba", "4f", "1/3", "2/3", 0.6021], ["B", "2c", "1/3", "2/3", 0.25], ["As", "2a", 0, 0, 0], ["O", "6h", 0.4782, 0.9564, 0.25]], "relaxed_in": "r²SCAN", "starting_structure": "a measured one from the Crystallography Open Database"}, "values": {"host_band_gap_eV": 2.29, "stable_charges": [2, 1, 0], "further_charges_may_be_stable": true, "transition_levels": [{"charges": "+2/+1", "above_valence_band_eV": 0.85, "below_conduction_band_eV": 1.45}, {"charges": "+1/0", "above_valence_band_eV": 2.23, "below_conduction_band_eV": 0.06, "kind": "shallow donor"}], "formation_energy_with_fermi_level_at_valence_band_top_eV": {"+2": -1.54, "+1": -0.69, "0": 1.54}, "formation_energy_with_fermi_level_in_mid_gap_eV": 0.46, "growth_for_these_energies": {"favours_the_defect": "most", "chemical_potentials_from_elements_at_0_K_eV": {"As": -3.24}, "in_equilibrium_with": ["solid Ba₃(BO₃)₂ from our own calculations", "solid BaB₆ from the Materials Project", "solid BaO from the Materials Project"]}, "opposite_growth": {"chemical_potentials_from_elements_at_0_K_eV": {"As": -0.52}, "in_equilibrium_with": ["solid Ba₃(BO₃)₂ from our own calculations", "solid Ba₃As₄ (structure by analogy)"], "adds_to_formation_energy_eV": 2.72}, "unpaired_electrons": {"+2": 1, "+1": 0}, "capture_of_a_carrier": {"charge_before": 2, "captures": "electron", "zero_phonon_line_eV": 1.45, "relaxation_energy_eV": 0.45, "mean_phonon_energy_meV": 29, "huang_rhys_factor": 15.3, "classical_barrier_to_nonradiative_capture_eV": 0.56, "emission_peak_if_radiative_eV": 1.0, "emission_width_at_300_K_eV": 0.38}}, "ground_state": {"method": "r²SCAN", "program": "our DFT code", "energy_above_hull_meV_per_atom": 0, "magnetic_order": "none"}, "notes_on_the_results": {"notes": ["Aligned by the mean electrostatic potential, HSE06's valence-band top lies 0.30 eV below r²SCAN's, and its conduction-band bottom 0.20 eV above r²SCAN's, whose gap is 1.80 eV with the supercell's settings. Unless it is said below, a deep level stays put while those edges move, so its depth changes by that edge's shift.", "The level (+1/0) is shallow: no supercell had that charge, and a hydrogen-like model with a calculated band mass of 0.94 free-electron masses binds it by roughly 0.064 eV.", "At a charge of +2, with one unpaired electron, its 8 nearest Ba (at first 3.49 Å away) move about 0.15 Å outwards. At a charge of +1, its 8 nearest Ba (at first 3.49 Å away) move about 0.1 Å outwards.", "At a charge of +2 the defect can capture an electron from the conduction-band bottom, which frees 1.45 eV. The atoms then move, by 2.4 amu^½ Å in mass-weighted distance, and give 0.45 eV to phonons, so the emission peaks at 1.00 eV. Of that relaxation, 0.28 eV is the correction for the cell's size, mostly for the ions' polarisation beyond it. The motion and its forces are only those within the cell. By the forces that set off that motion, the phonons' mean energy is 29 meV, and so the Huang–Rhys factor is 15. That makes the band 0.27 eV wide at half its height in the cold, and 0.38 eV at 300 K. The two states' parabolas cross 0.56 eV up, which is the classical barrier to capture without light. Any error in HSE06's gap passes into these energies. Stiff modes rule the phonons' mean energy, so the Huang–Rhys factor is a lower bound. In our tests in GaN, this method's emission peaks were 0.15 to 0.9 eV too low.", "No run was made at a charge of 0, so a deeper state there isn't ruled out. No run was made at a negative charge, since the search stops where PBEsol shows no level of the defect's own for more electrons, so such a state isn't ruled out.", "These numbers aren't settled, and are only for information. With the Fermi level at the valence-band top, the formation energy came out at −0.61 eV at a charge of +3.", "O₂ is taken as no richer than at 1000 K and 1 bar, and all else is at 0 K. With the Fermi level less than 0.77 eV above the valence-band top its energy is below zero, so it would form until it had pushed the Fermi level back."]}, "run_times": {"this_property": ["Our DFT code, r²SCAN single point (16 atoms, 32 k-points): 8 s on 4 vCPUs (AMD EPYC).", "Our DFT code, HSE06 single point with band energies (16 atoms, 32 k-points, bands at 1 k-point): 52 s on 16 vCPUs (AMD EPYC).", "Our DFT code, r²SCAN single point with band energies (16 atoms, 81 k-points, bands at 4 k-points): 14 s on 4 vCPUs (AMD EPYC).", "Our DFT code, r²SCAN DFPT Γ-point phonons, permittivity and Born charges with their ground state (16 atoms, 50 k-points, further k-points of its own for the field's response): 59 s on 16 vCPUs (AMD EPYC).", "pydefect, finite-size charge corrections, 10 runs: 2 to 3 s each on 4 vCPUs, summing to 21 s.", "Its runs, timed or not, include those on the perfect crystal, and any on an element, but not those behind its hull of competing phases."]}}